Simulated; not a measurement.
{"material": "amorphous Al₀.₇Ti₀.₃O₁.₆₅ on Ge", "family": "amorphous insulators on silicon, germanium and other cubic channels", "design": {"channel": "Ge", "host": "Al", "guest": "Ti", "share": 0.3, "nitrogen": 0}, "what": "one cell of amorphous Al₀.₇Ti₀.₃O₁.₆₅", "formula": "Al30Ti13O71", "method": "Quenched from the melt with the learned potential PET-MAD, which also gave the vibrations, and relaxed with its cell in r²SCAN (our DFT code). The gap with vibrations is from one snapshot, so its difference from the gap at rest is noisy. A gap is at Γ. It passes over one filled level for every 20 anions, and up to as many empty ones that are spread over fewer than ten atoms. The optical permittivity is from r²SCAN in VASP.", "check_against_measurements": {"summary": "This method failed its check, against internal photoemission from one group on 12 channels and photoemission from seven groups on silicon. Between channels, a change in the insulator's conduction edge over the channel's valence edge was 0.68 eV off (root mean square), where 0.5 was allowed and predicting no change gives 0.70. A change of insulator was 0.69 eV off for electrons, against 0.64, and 0.87 for holes, against 0.92. Without silica, both were about twice as far off as predicting no change. Against internal photoemission, the conduction edges of insulators other than silica lay 0.5 eV too low on silicon, on average, and 0.5 eV too high on germanium. Barriers for holes were 0.7 eV too high on average, and Al₂O₃'s and HfO₂'s on silicon 0.9 to 2.3 eV too high. Nine of the alloy channels weren't compared, SiGe among them. The channel's gap, which the barrier for electrons subtracts, is unchecked, as are the density, the permittivity and the bonds.", "properties": {}}, "caveats": ["By our own rule, a cell is partly crystallised if its cations' strongest Bragg peak is over half a perfect crystal's. Glassy ones have 0.15 to 0.4 of it, and some lie between.", "The hybrid's gaps of these glasses can miss those of real films by about 2 eV either way. Silica's is 9.9 eV against a measured 8.9 (Afanas'ev and Stesmans, 2000)."], "quench_ps": 14.7, "partly_crystallised": false, "density_g_cm3": 3.116, "optical_permittivity_zz": 3.345, "gap_ev": {"r2scan": 3.578, "hse06": 4.911, "dielectric_dependent_pbe0": 6.199, "dielectric_dependent_pbe0_with_vibrations": 6.059}, "cations": {"Al": {"anions_around": 4.467, "median_bond_angstrom": 1.804}, "Ti": {"anions_around": 5.385, "median_bond_angstrom": 1.933}}, "largest_force_left_ev_angstrom": 0.053, "structure_from_learned_potential": {"lattice_angstrom": [[11.114, 0.0, 0.0], [0.0, 11.114, 0.0], [0.0, 0.0, 11.114]], "sites_fractional": [["O", 0.8014, 0.3604, 0.9485], ["Al", 0.0633, 0.1572, 0.2002], ["O", 0.1499, 0.1789, 0.0617], ["O", 0.3972, 0.1086, 0.0871], ["Al", 0.7708, 0.1595, 0.1231], ["O", 0.4412, 0.5991, 0.9874], ["Ti", 0.2407, 0.909, 0.3188], ["Ti", 0.498, 0.8707, 0.7541], ["Al", 0.8534, 0.1904, 0.689], ["O", 0.2007, 0.3795, 0.6726], ["O", 0.5966, 0.7189, 0.5174], ["Al", 0.4664, 0.3736, 0.3728], ["O", 0.1568, 0.2561, 0.2893], ["Ti", 0.8535, 0.064, 0.4083], ["O", 0.6961, 0.5415, 0.3101], ["Ti", 0.9495, 0.472, 0.0654], ["Al", 0.7025, 0.6431, 0.1827], ["Al", 0.2208, 0.5298, 0.7145], ["O", 0.7246, 0.9435, 0.4377], ["Ti", 0.687, 0.9109, 0.2697], ["O", 0.9833, 0.2361, 0.7677], ["O", 0.7898, 0.8537, 0.8739], ["O", 0.8637, 0.3847, 0.42], ["O", 0.7598, 0.7704, 0.2567], ["O", 0.9538, 0.1807, 0.3259], ["Ti", 0.6407, 0.1241, 0.8855], ["O", 0.8448, 0.1493, 0.5384], ["O", 0.4371, 0.815, 0.9469], ["Ti", 0.4541, 0.9899, 0.1959], ["O", 0.6175, 0.1856, 0.0535], ["O", 0.6095, 0.2736, 0.8275], ["Al", 0.954, 0.653, 0.713], ["O", 0.3405, 0.5212, 0.8173], ["O", 0.9471, 0.5276, 0.6095], ["O", 0.4314, 0.8916, 0.5818], ["O", 0.1162, 0.0106, 0.2432], ["O", 0.0397, 0.6184, 0.3497], ["Al", 0.3962, 0.6482, 0.2958], ["Ti", 0.8903, 0.9416, 0.977], ["O", 0.4266, 0.291, 0.237], ["O", 0.4622, 0.5341, 0.3911], ["Al", 0.2056, 0.3199, 0.5205], ["Al", 0.7215, 0.3891, 0.8132], ["O", 0.3643, 0.2986, 0.9717], ["Al", 0.0077, 0.336, 0.3474], ["Al", 0.1307, 0.2377, 0.7127], ["Ti", 0.2961, 0.796, 0.5687], ["O", 0.3408, 0.8718, 0.167], ["O", 0.1608, 0.9082, 0.6865], ["O", 0.6106, 0.3408, 0.4117], ["O", 0.1288, 0.7954, 0.2419], ["Al", 0.7337, 0.3846, 0.3289], ["O", 0.1849, 0.8971, 0.475], ["O", 0.0425, 0.3822, 0.9602], ["Al", 0.8254, 0.4373, 0.5643], ["Al", 0.5235, 0.7209, 0.0472], ["O", 0.9091, 0.6406, 0.8777], ["O", 0.591, 0.7376, 0.7808], ["O", 0.9633, 0.9313, 0.4081], ["Al", 0.3045, 0.2131, 0.3114], ["Al", 0.1286, 0.6367, 0.217], ["O", 0.3391, 0.7669, 0.396], ["Al", 0.4779, 0.259, 0.0863], ["Al", 0.0065, 0.8941, 0.2556], ["O", 0.5866, 0.9291, 0.1289], ["O", 0.9348, 0.1834, 0.0922], ["O", 0.7647, 0.0626, 0.2518], ["O", 0.7881, 0.5271, 0.104], ["O", 0.9186, 0.8974, 0.1278], ["O", 0.3521, 0.7597, 0.7351], ["Ti", 0.7875, 0.9123, 0.7143], ["O", 0.6937, 0.5266, 0.5607], ["Al", 0.6101, 0.5807, 0.4365], ["Al", 0.7025, 0.3959, 0.0658], ["O", 0.7438, 0.308, 0.1923], ["O", 0.6764, 0.7004, 0.024], ["O", 0.989, 0.0516, 0.8965], ["O", 0.9293, 0.9512, 0.6538], ["O", 0.6952, 0.5465, 0.7994], ["Al", 0.0678, 0.6824, 0.9284], ["O", 0.8064, 0.7303, 0.6867], ["Al", 0.28, 0.1515, 0.9749], ["Al", 0.0427, 0.8911, 0.5583], ["O", 0.5266, 0.0139, 0.8369], ["Al", 0.421, 0.4476, 0.9452], ["O", 0.7626, 0.0847, 0.767], ["Al", 0.6681, 0.6508, 0.6616], ["O", 0.1463, 0.1839, 0.5681], ["O", 0.7913, 0.3378, 0.6806], ["O", 0.5474, 0.4066, 0.0437], ["O", 0.6348, 0.9175, 0.6482], ["Al", 0.2971, 0.8531, 0.0152], ["O", 0.2746, 0.5898, 0.2218], ["O", 0.2499, 0.9824, 0.9432], ["Al", 0.5806, 0.8826, 0.4977], ["O", 0.0457, 0.6139, 0.0779], ["O", 0.1878, 0.1637, 0.8389], ["O", 0.1009, 0.4166, 0.4532], ["O", 0.2317, 0.6149, 0.5727], ["Ti", 0.1215, 0.9663, 0.8329], ["O", 0.038, 0.8412, 0.905], ["O", 0.5293, 0.9236, 0.3446], ["Al", 0.3559, 0.6752, 0.8742], ["O", 0.9886, 0.4126, 0.2052], ["O", 0.5277, 0.6834, 0.2033], ["Al", 0.7507, 0.6861, 0.881], ["O", 0.2265, 0.7227, 0.9614], ["O", 0.0241, 0.7335, 0.5815], ["O", 0.3422, 0.3022, 0.444], ["Ti", 0.0727, 0.586, 0.4981], ["O", 0.3343, 0.0555, 0.3191], ["O", 0.7712, 0.0547, 0.9957], ["Ti", 0.0249, 0.2209, 0.9509], ["O", 0.1046, 0.6132, 0.7842]]}, "structure_after_r2scan": {"lattice_angstrom": [[11.347, -0.067, -0.084], [-0.067, 11.033, 0.122], [-0.084, 0.122, 10.93]], "sites_fractional": [["O", 0.7953, 0.3514, 0.9502], ["Al", 0.065, 0.1615, 0.2065], ["O", 0.1491, 0.1865, 0.0661], ["O", 0.396, 0.1112, 0.0866], ["Al", 0.7755, 0.1596, 0.124], ["O", 0.4452, 0.607, 0.9909], ["Ti", 0.2449, 0.9128, 0.314], ["Ti", 0.4954, 0.8704, 0.7474], ["Al", 0.8478, 0.1905, 0.6866], ["O", 0.1978, 0.3809, 0.6709], ["O", 0.5988, 0.7196, 0.5109], ["Al", 0.4703, 0.3668, 0.3797], ["O", 0.1604, 0.257, 0.2967], ["Ti", 0.8582, 0.0561, 0.4165], ["O", 0.6916, 0.5309, 0.3051], ["Ti", 0.9508, 0.4775, 0.0644], ["Al", 0.7017, 0.6377, 0.1782], ["Al", 0.218, 0.5297, 0.7185], ["O", 0.7308, 0.9308, 0.4341], ["Ti", 0.6933, 0.9072, 0.2652], ["O", 0.9792, 0.2359, 0.7613], ["O", 0.7909, 0.85, 0.8763], ["O", 0.8609, 0.3844, 0.4222], ["O", 0.7568, 0.7636, 0.2564], ["O", 0.9588, 0.1781, 0.3337], ["Ti", 0.6412, 0.1183, 0.8885], ["O", 0.8272, 0.1562, 0.5321], ["O", 0.4353, 0.8211, 0.9402], ["Ti", 0.4625, 0.9919, 0.1922], ["O", 0.6143, 0.1741, 0.0625], ["O", 0.6071, 0.2662, 0.8267], ["Al", 0.9521, 0.6504, 0.7169], ["O", 0.3393, 0.5248, 0.8199], ["O", 0.9441, 0.5274, 0.6114], ["O", 0.4388, 0.8894, 0.5732], ["O", 0.1202, 0.0117, 0.2446], ["O", 0.0392, 0.6287, 0.3494], ["Al", 0.4001, 0.6389, 0.2905], ["Ti", 0.8882, 0.9386, 0.9798], ["O", 0.4294, 0.2898, 0.2394], ["O", 0.4671, 0.5283, 0.3933], ["Al", 0.2038, 0.323, 0.5139], ["Al", 0.7151, 0.3847, 0.814], ["O", 0.3653, 0.3054, 0.975], ["Al", 0.0011, 0.3368, 0.3534], ["Al", 0.1234, 0.2397, 0.708], ["Ti", 0.3093, 0.782, 0.5514], ["O", 0.3452, 0.876, 0.1666], ["O", 0.1307, 0.9446, 0.6909], ["O", 0.6104, 0.3268, 0.4174], ["O", 0.1377, 0.7971, 0.2351], ["Al", 0.7295, 0.3742, 0.3345], ["O", 0.1931, 0.8821, 0.4797], ["O", 0.0337, 0.3879, 0.956], ["Al", 0.823, 0.4395, 0.5658], ["Al", 0.5288, 0.7371, 0.0487], ["O", 0.9126, 0.6363, 0.8826], ["O", 0.5814, 0.7346, 0.7707], ["O", 0.9724, 0.9255, 0.406], ["Al", 0.3059, 0.2141, 0.3124], ["Al", 0.1336, 0.6367, 0.2189], ["O", 0.3509, 0.7597, 0.389], ["Al", 0.4813, 0.258, 0.0866], ["Al", 0.0143, 0.8901, 0.2554], ["O", 0.5793, 0.9082, 0.1215], ["O", 0.9375, 0.1835, 0.0961], ["O", 0.774, 0.0581, 0.254], ["O", 0.7924, 0.5285, 0.1003], ["O", 0.9177, 0.8909, 0.1334], ["O", 0.3474, 0.7636, 0.729], ["Ti", 0.7841, 0.9136, 0.7102], ["O", 0.6948, 0.5281, 0.5577], ["Al", 0.6124, 0.5831, 0.4301], ["Al", 0.7057, 0.3972, 0.0676], ["O", 0.7462, 0.3045, 0.1949], ["O", 0.6749, 0.698, 0.0206], ["O", 0.9823, 0.0556, 0.9016], ["O", 0.9093, 0.9532, 0.6246], ["O", 0.6943, 0.5442, 0.8021], ["Al", 0.0735, 0.6859, 0.9292], ["O", 0.8031, 0.7265, 0.6935], ["Al", 0.2766, 0.1606, 0.9789], ["Al", 0.0434, 0.8933, 0.5591], ["O", 0.5305, 0.0126, 0.8336], ["Al", 0.4236, 0.4554, 0.9504], ["O", 0.7645, 0.0811, 0.7693], ["Al", 0.666, 0.6497, 0.6605], ["O", 0.1397, 0.1878, 0.5626], ["O", 0.7862, 0.3374, 0.6827], ["O", 0.5532, 0.4055, 0.042], ["O", 0.6355, 0.9219, 0.645], ["Al", 0.3007, 0.8588, 0.0117], ["O", 0.2737, 0.5829, 0.2254], ["O", 0.2509, 0.9917, 0.9464], ["Al", 0.5841, 0.8837, 0.4942], ["O", 0.0521, 0.6148, 0.0791], ["O", 0.1779, 0.1745, 0.8446], ["O", 0.0963, 0.4221, 0.4526], ["O", 0.2278, 0.6143, 0.5709], ["Ti", 0.1152, 0.9781, 0.8441], ["O", 0.0357, 0.8436, 0.9122], ["O", 0.5383, 0.938, 0.3408], ["Al", 0.3573, 0.6798, 0.874], ["O", 0.9891, 0.4122, 0.2065], ["O", 0.5296, 0.6797, 0.2049], ["Al", 0.7579, 0.6812, 0.8824], ["O", 0.2295, 0.728, 0.959], ["O", 0.0222, 0.7355, 0.59], ["O", 0.3424, 0.3021, 0.4477], ["Ti", 0.0688, 0.5905, 0.5009], ["O", 0.3362, 0.0549, 0.3198], ["O", 0.7711, 0.0517, 0.001], ["Ti", 0.0238, 0.2248, 0.9516], ["O", 0.1039, 0.6114, 0.787]]}, "run_times": ["r²SCAN and HSE06 on the channel's crystal in our DFT code (8 atoms): 44 s on 16 vCPUs (Intel Xeon).", "melt, quench and vibrations of the glass with PET-MAD, 6 runs (114 atoms): 2,612 to 3,048 s each on 4 vCPUs (AMD EPYC).", "r²SCAN relaxation of the glass in our DFT code, 6 runs (114 atoms): 104 to 600 s each on 16 vCPUs (AMD EPYC, Intel Xeon).", "levels of the glass in our DFT code, once with HSE06 and twice with dielectric-dependent PBE0, 6 runs (114 atoms): 201 to 953 s each on 16 vCPUs (AMD EPYC).", "melt and quench of the insulator on the channel with PET-MAD, 10 runs (247 atoms): 846 to 2,100 s each on 16 vCPUs (AMD EPYC, Intel Xeon).", "r²SCAN relaxation of the stack in our DFT code, 10 runs (247 atoms): 188 to 564 s each on 16 vCPUs (AMD EPYC, Intel Xeon)."]}